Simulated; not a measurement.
{"formula": "SrSiO3", "space_group": "C2/c", "property": "the formation energy and the cohesive energy", "method": {"name": "the RPA on formation and cohesion, starting from the crystal as relaxed in r²SCAN", "program": "VASP 6.6.1", "as_run": ["VASP calculated the energy by the RPA, with exact exchange, on r²SCAN's orbitals, for the structure that r²SCAN relaxed, and moved no atom."], "by_quantity": ["formation energy, cohesive energy: RPA"], "in_general": "Exact exchange plus correlation in the random-phase approximation (RPA), on r²SCAN's orbitals, for the relaxed crystal, its elements and most free atoms, without vibrations. It takes metals and magnets. In our tests it missed 41 measured formation enthalpies by 0.05 eV per atom on average, and r²SCAN by 0.07. Twelve light insulators' cohesive energies were 0.1 to 0.4 eV per atom below the measurements in Goldzak et al. (2022). VASP gives the exchange and correlation energies. In a second check, our DFT code repeats them for the crystal and most elements, but no free atom. Our own scripts combine and extrapolate runs with several cutoffs, k-meshes, boxes and frozen cores.", "caveats": ["In our tests the RPA bound most nonmagnetic oxides and fluorides too weakly, usually by under 0.1 eV per atom, and at worst by about 0.2.", "The error is judged from the changes with the k-mesh and from tests against a second program. The cohesive energy's error also has an allowance for the free atoms, which is largest, and partly a guess, for an open d shell. Both errors leave out the RPA's own error.", "The RPA's orbitals, r²SCAN's and not PBEsol's, were chosen here partly because they matched measured energies and volumes slightly better, in tests that may have included this crystal."]}, "notes": ["VASP calculated the energy by the RPA, with exact exchange, on r²SCAN's orbitals, for the structure that r²SCAN relaxed, and moved no atom.", "The exact exchange has a correction for the frozen outer core of Si, from separate runs with and without those shells in the valence.", "The error is judged from the changes with the k-mesh and from tests against a second program. The cohesive energy's error also has an allowance for the free atoms, which is largest, and partly a guess, for an open d shell. Both errors leave out the RPA's own error. Between two forms of one formula the elements cancel, which usually leaves an error of 0.01 to 0.025 eV per atom. The calculations went as far as 8 k-points for SrSiO₃, with reduced cutoffs on the finest mesh."], "values": {"formation_energy_by_the_RPA_in_eV_per_atom": -3.32, "cohesive_energy_by_the_RPA_in_eV_per_atom": 5.99}, "structure": {"cell": {"a": 12.346, "b": 7.152, "c": 10.892, "beta": 111.61}, "sites": [["Sr", "4c", 0.25, 0.25, 0], ["Sr", "8f", 0.0869, 0.2404, 0.4991], ["Si", "4e", 0, 0.8316, 0.25], ["Si", "8f", 0.1239, 0.4579, 0.2463], ["O", "4e", 0, 0.3686, 0.25], ["O", "8f", 0.0472, 0.0654, 0.8892], ["O", "8f", 0.1067, 0.3105, 0.7482], ["O", "8f", 0.127, 0.4079, 0.105], ["O", "8f", 0.2224, 0.4059, 0.3846]], "relaxed_in": "r²SCAN", "starting_structure": "a measured one from the Crystallography Open Database"}, "notes_on_the_results": {"notes": ["Formation energy by the RPA: −3.32 ± 0.03 eV per atom, from fcc Sr (space group Fm-3m), Si (space group Fd-3m) and O₂ molecules, whose energies were found beforehand. Solid Sr and Si are as r²SCAN+rVV10 relaxed them.", "r²SCAN itself gives a formation energy of −3.271 eV per atom. In our tests the RPA bound most nonmagnetic oxides and fluorides too weakly, usually by under 0.1 eV per atom, and at worst by about 0.2.", "Cohesive energy by the RPA: 5.99 ± 0.05 eV per atom, from free atoms, without zero-point motion. For comparison, it gives 1.53 for fcc Sr, 4.46 for Si and 2.46 for O₂ molecules, in eV per atom.", "r²SCAN itself gives a cohesive energy of 6.27 eV per atom. On the same structure as the RPA, exact exchange alone gives 4.3 eV per atom."], "on_the_method": {"uncertainty_of_the_calculation": {"formation energy": "0.03 eV per atom", "cohesive energy": "0.05 eV per atom"}}}, "run_times": {"this_calculation": ["Choice of k-meshes: 2 s on 4 vCPUs (AMD EPYC).", "VASP, r²SCAN ground state, 4 runs (30 atoms): from 88 s (3 k-points) to 11 min (6×6×6 k-mesh) on 16 vCPUs, summing to 18 min.", "VASP, RPA@r²SCAN total energy with its ground state (30 atoms, 3 k-points, 540 eV cutoff, all bands, 360 eV response cutoff): 11 h on 32 vCPUs (AMD EPYC).", "VASP, EXX@r²SCAN energy with its ground state, 2 runs (30 atoms, 4 k-points): 3.3 to 4.8 min each on 16 vCPUs (AMD EPYC).", "VASP, RPA@r²SCAN total energy at reduced cutoffs with its ground state, 3 runs (30 atoms, 400 eV cutoff, bands to 220 eV, 150 eV response cutoff): from 13 min (3 k-points) to 50 min (2×2×2 k-mesh) on 32 vCPUs, summing to 89 min.", "Together these used 409 vCPU-hours."]}}